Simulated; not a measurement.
{"formula": "TlPu2I6", "space_group": "P-31m", "property": "band gap", "method": {"name": "HSE06, without phonons or spin–orbit coupling", "program": "dft", "known_error": "We have no test on such magnets, and in our tests on four magnetic dioxides of actinides HSE06 missed the measured gap by 0.3 eV on average."}, "notes": ["Spin–orbit coupling, which is left out, may narrow or close this gap.", "In our tests on 202 insulators with thallium, it took 0.15 eV off the gap in the median, and up to 1.0.", "The remaining notes are on the crystal's structure and ground state.", "A partly filled 5f shell has several states in r²SCAN, and a calculation can end in one that is up to 0.1 eV per atom above the lowest, with another gap and another ranking of the magnetic orders.", "r²SCAN puts the filled 5f levels of plutonium too high and the empty ones too low, so the real gap may be much wider than r²SCAN's, as it was by 1.5 to 2 eV in our tests of three dioxides.", "r²SCAN+rVV10 can choose the wrong magnetic order, or give one to a crystal that really has none."], "caution": "The crystal's structure or ground state is in some doubt; see the notes after the results.", "structure": {"cell": {"a": 7.995, "c": 7.396}, "sites": [["Tl", "1a", 0, 0, 0], ["Pu", "2d", "1/3", "2/3", 0.5], ["I", "6k", 0.3627, 0, 0.2501]], "relaxed_in": "r²SCAN+rVV10", "starting_structure": "a calculated one from the Alexandria database"}, "values": {"band_gap_eV": 0.53, "gap_type": "direct", "valence_top_at": "L", "conduction_bottom_at": "L", "least_direct_gap_eV": 0.53, "band_gap_with_spin_orbit_eV": null}, "ground_state": {"method": "r²SCAN+rVV10", "program": "dft", "energy_above_hull_meV_per_atom": 21, "band_gap_eV": 0.22, "band_gap_with_spin_orbit_eV": 0.2, "magnetic_order": "ferromagnetic", "kind_of_order_is_decided_in_this_method": false}, "notes_on_the_results": {"notes": ["Both edges belong to the majority spin.", "The conduction bands are as low at M, to within 0.01 eV.", "HSE06 with spin–orbit coupling isn't set up here for magnets. The change that the coupling makes in r²SCAN+rVV10 would leave a gap of 0.51 eV, but what it does to this partly filled shell there needn't hold in HSE06.", "The remaining notes are on the crystal's structure and ground state.", "The ground state's moments on plutonium are the spins alone, without the orbital moments that spin–orbit coupling brings. The real moments on plutonium, and their order, may be quite different, or they may vanish.", "A distortion to a lower symmetry strains the crystal by up to 1.3% and shifts atoms by up to 0.03 Å, which is averaged out in the structure that is given.", "A run with spin–orbit coupling can settle in several states, so it was started both afresh and from the saved density of a run without the coupling. The start from the density gives the values with the coupling, since it ended 36 meV per Pu atom below the fresh start, which had no gap, or one under 0.05 eV. These starts can't rule out a still lower state. Each run that read the density was on the DFT code, and its time includes a repeat of the run that saved it."]}, "run_times": {"this_property": ["HSE06 single point with band energies, 3 runs (9 atoms, 3×3×3 k-mesh, bands at 8 k-points, spin-polarised): 8.4 min to 1.8 h each on 16 vCPUs, summing to 2.3 h.", "PBEsol+U single point, 2 runs (9 atoms, 8 k-points, spin-polarised): 12 to 62 s each on 4 vCPUs.", "PBEsol+U search for the lowest filling of the orbitals (9 atoms, 8 k-points, spin-polarised, light settings): 2.4 min on 4 vCPUs (AMD EPYC).", "Together these used 37 vCPU-hours."]}}